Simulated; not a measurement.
{"series": "The residual resistivity of amorphous Ru–Ta–N with about 25 at.% N", "what_changes": "the share of Ta, in place of Ru", "about": "These values are gathered from the members' own records, and the series may have further members that aren't given here. A pair of members is compared in the methods that have both. The methods disagree on it if two put it in opposite orders, each by more than any stated margin, and it's otherwise too close to tell if one is within that margin. Signs are counted likewise. A percentage is null where the mean size is within the margin. Agreement between methods doesn't show that they're right.", "quantities": [{"quantity": "the residual resistivity, in µΩ·cm", "methods_and_checks": ["The Kubo–Greenwood formula on plane-wave DFT in VASP, with our own extrapolation from an added scattering rate η to none, in three glasses of about 140 atoms that a learned potential quenched, with their atoms at rest after relaxations by a learned potential and then PBEsol. The cells' scatter leaves a value unsure by several per cent or more, in all the methods alike, so close members' order is unsure. We haven't tested the size of the glass's cell, or the speed of its quench. This method missed its lab check on glasses. r²SCAN (or PBEsol, for one with moments) was off by a factor of 1.5 on average, where our limit for passing is 1.35, against the measured resistivities of 14 amorphous alloys of transition metals with Si, Al or N. It was too low for 12 of them, and sevenfold too low for the richest in Si. It also put two of Ti with Si in the wrong order, among three pairs that differ only in composition. All were of two elements, only one had N, and none had Cu, Ru, Rh, Ir, B, C, O or two transition metals."], "members": [{"member": "15.0 at.% Ta", "note": "Its elements have begun to part, on the scale of the whole cell, so the value may depend on the cell's size.", "r²SCAN": 155.0, "PBEsol": 148.0, "LDA": 147.0}, {"member": "30.0 at.% Ta", "r²SCAN": 190.0, "PBEsol": 177.0, "LDA": 175.0}, {"member": "45.0 at.% Ta", "r²SCAN": 202.0, "PBEsol": 189.0, "LDA": 186.0}], "agreement": {"margin": 10.0, "all methods": {"on_each_member's_sign": {"agree": 3, "disagree": 0}, "on_each_pair's_order": {"agree": 3, "disagree": 0}}, "PBEsol against r²SCAN": {"on_each_member's_sign": {"agree": 3, "disagree": 0}, "on_each_pair's_order": {"agree": 3, "disagree": 0}, "mean_difference": -11.0, "mean_absolute_difference_as_percent_of_the_mean_size": 6.0, "mean_absolute_difference_in_changes_between_members_as_percent_of_their_mean_size": 12.8}, "LDA against r²SCAN": {"on_each_member's_sign": {"agree": 3, "disagree": 0}, "on_each_pair's_order": {"agree": 3, "disagree": 0}, "mean_difference": -13.0, "mean_absolute_difference_as_percent_of_the_mean_size": 7.1, "mean_absolute_difference_in_changes_between_members_as_percent_of_their_mean_size": 17.0}}}]}